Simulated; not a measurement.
{"formula": "CrCo14Ni", "space_group": "P4/mmm", "property": "electric field gradients and quadrupole couplings", "method": {"name": "r²SCAN", "program": "our DFT code", "known_error": "In our tests on 74 crystals, none a known magnet or with a U, 83 quadrupole couplings lay typically 10% from the measured ones, but small ones can be far off, and in four salts with nearly degenerate d orbitals Fe's Mössbauer splittings were mostly 1.6 to 3 times too large."}, "notes": ["The gradients are for atoms at rest. Vzz is the tensor's principal value of largest size. A coupling is the size of eQVzz/h, for the isotope's tabulated quadrupole moment Q (Stone, IAEA, INDC(NDS)-0833, 2021). A site's number counts its element's sites in the structure's order.", "The gradient at Ni is less sure than the known error says. In our repeats of gradients over 0.3 × 10²¹ V/m² that passed our other checks, our DFT code's and VASP's sizes differed by over a quarter at 17 of 48 sites of Ni and 12 of 44 of Ir, against 4% of all others.", "The gradients are those of the magnetic state, whose order, uneven filling of the orbitals or slight distortion can give a site a gradient or an asymmetry that the structure's symmetry forbids. Where it makes a site's atoms differ, the largest is given. An NQR line leaves out the hyperfine field of that order, which would split it.", "The remaining notes are on the crystal's structure and ground state.", "r²SCAN puts the magnetic metals Cr, Fe and Co too low in energy beside many of their compounds, so one that has been made can seem unstable, most of all where that element is among its competing phases.", "r²SCAN can give a metal moments that are too large, or that the real one lacks, and can choose the wrong order."], "caution": "Some of these results are doubtful; see the notes after them.", "structure": {"cell": {"a": 4.976, "c": 7.058}, "sites": [["Cr", "1a", 0, 0, 0], ["Co", "1b", 0, 0, 0.5], ["Co", "1d", 0.5, 0.5, 0.5], ["Co", "2e", 0, 0.5, 0.5], ["Co", "2f", 0, 0.5, 0], ["Co", "8r", 0.2521, 0.2521, 0.2529], ["Ni", "1c", 0.5, 0.5, 0]], "relaxed_in": "r²SCAN", "starting_structure": "a calculated one from the Alexandria database"}, "values": {"sites": {"Cr": {"Vzz_1e21_V_per_m2": -0.97, "asymmetry": 0.0, "isotope": "53Cr", "quadrupole_coupling_size_MHz": 3.51, "highest_NQR_line_MHz": 1.76}, "Co1": {"Vzz_1e21_V_per_m2": 0.17, "asymmetry": 0.0, "Vzz_axis": "along c", "isotope": "59Co", "quadrupole_coupling_size_MHz": 1.76, "highest_NQR_line_MHz": 0.376}, "Co2": {"Vzz_1e21_V_per_m2": 1.01, "asymmetry": 0.0, "Vzz_axis": "along c", "isotope": "59Co", "quadrupole_coupling_size_MHz": 10.2, "highest_NQR_line_MHz": 2.19}, "Co3": {"Vzz_1e21_V_per_m2": -0.08, "asymmetry": 0.24, "Vzz_axis": "along c", "isotope": "59Co", "quadrupole_coupling_size_MHz": 0.788, "highest_NQR_line_MHz": 0.168}, "Co4": {"Vzz_1e21_V_per_m2": 1.64, "asymmetry": 0.6, "Vzz_axis": "at right angles to c (towards a neighbouring Cr)", "isotope": "59Co", "quadrupole_coupling_size_MHz": 16.7, "highest_NQR_line_MHz": 3.44}, "Co5": {"Vzz_1e21_V_per_m2": 0.69, "asymmetry": 0.87, "Vzz_axis": "along its bonds to Co and Cr", "isotope": "59Co", "quadrupole_coupling_size_MHz": 7.03, "highest_NQR_line_MHz": 1.38}, "Ni": {"Vzz_1e21_V_per_m2": -0.88, "asymmetry": 0.0, "isotope": "61Ni", "quadrupole_coupling_size_MHz": 3.44, "highest_NQR_line_MHz": 1.72}}}, "ground_state": {"method": "r²SCAN", "program": "our DFT code", "energy_above_hull_meV_per_atom": 67, "magnetic_order": "ferrimagnetic"}, "notes_on_the_results": {"notes": ["At Co1, a coarser mesh of k-points changes the gradient by 12%.", "At Co3, a coarser mesh of k-points changes the gradient by 33%.", "By Löwdin's projections, Co2's d orbitals hold 7.77 electrons, and dxy + dx²−y² − (dxz + dyz)/2 − dz² is +0.03, with z along the axis of Vzz; Co4's d orbitals hold 7.77 electrons, and dxy + dx²−y² − (dxz + dyz)/2 − dz² is −0.02, with z along the axis of Vzz; Co5's d orbitals hold 7.76 electrons, and dxy + dx²−y² − (dxz + dyz)/2 − dz² is −0.01, with z along the axis of Vzz. These counts move charge from anions to cations, so they compare only between sites with like neighbours, and to about 0.03 electron. A positive imbalance makes Vzz more positive, but uneven p orbitals, which aren't counted, often outweigh it.", "At Cr and Ni, a coarser mesh of k-points may change the gradient by up to a quarter, or by 0.04 × 10²¹ V/m² where it is small.", "Where the asymmetry is near 1, Vzz's sign and axis say little."]}, "run_times": {"this_property": ["Our DFT code, r²SCAN single point with electric field gradients, 2 runs (16 atoms, spin-polarised): 87 s (490 k-points) and 2.8 min (1,134 k-points) on 16 vCPUs (Intel Xeon).", "Our DFT code, r²SCAN single point (16 atoms, 1,210 k-points, spin-polarised): 2.5 min on 16 vCPUs (Intel Xeon).", "Together these used 1.8 vCPU-hours."]}}